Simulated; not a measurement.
{"property": "core-level binding energies and their shifts (XPS)", "surface": "hydroxylated monoclinic HfO₂(-111), with 2.3 terminal OH and 2.3 bridging OH per nm²", "species": "H2Se (hydrogen selenide), adsorbed whole. Its Se is bonded to 1 Hf of the surface.", "structure_from": "r²SCAN+rVV10 in our DFT code relaxed it, after a search with a learned potential. It's the lowest structure found in which the adsorbate stays whole, but the search also met a lower product of a reaction. In that functional it lies at -0.74 eV from the clean slab and the free adsorbate.", "series": ["Core levels after adsorption of the hydrides of Ge, As, Se and Br on hydroxylated monoclinic HfO₂(-111), with 2.3 terminal OH and 2.3 bridging OH per nm², changing the element", "Core levels after adsorption of the hydrides of group 16 on hydroxylated monoclinic HfO₂(-111), with 2.3 terminal OH and 2.3 bridging OH per nm², changing the element", "Core levels after adsorption of H2Se on hydroxylated crystalline oxides, changing the oxide", "Core levels after adsorption of H2Se on the metals, nitrides and oxides that meet in selective deposition, changing the surface", "Core levels after adsorption of H2Se on monoclinic HfO₂(-111), changing how the surface is ended"], "slab": "The slab was cut from the bulk crystal, with 3 trilayers, of which the lowest is held. Water was split on it, at places that were sought with the learned potential PET-MAD and ranked in r²SCAN+rVV10. Its back has the same ending, which is held too. Here its cell has 14 H, 78 O, 36 Hf and Se in all, on 1.31 nm², which makes 0.76 of the added species per nm². A terminal OH can lean over to bridge two Hf at almost no change of energy, so an adsorbate can move it. On the like face of ZrO₂ every OH is bridging.", "definition": "A binding energy is the energy that takes one electron out of that atom's core shell, with the other electrons relaxed and the nuclei held, as in the main line of an X-ray photoelectron spectrum (XPS). It counts from the clean face's vacuum level, with the substrate's own lines held where they are on the clean face, as spectra are aligned in practice. A measured spectrum counts from the sample's Fermi level, and so lies several eV lower, so it's the distances between the lines here, the substrate's included, that compare with one. A shift is this line less the other, so that a positive one is a higher binding energy. Its initial-state part is the change in the depth of the shell's Kohn–Sham level without a hole, and its final-state part is the rest, which is negative where the hole is better screened. Satellites, multiplets and vibrations are left out.", "method": "Plane-wave PAW DFT in VASP 6.6.1, in r²SCAN, HSE06 and PBEsol, all on that one structure, with a cutoff of 450 eV, real-space projectors, Gaussian smearing of 0.05 eV, the Γ point, and the Coulomb kernel cut off across the vacuum. The PAW files are H, O, Hf_sv_GW and Se_GW. Each energy is the difference of two self-consistent total energies, with and without the hole (ΔSCF). The hole is spherical and has no spin, and the rest of the core is frozen. The runs have no spin. The electron leaves the slab. Our own classical correction turns the thin slab, with a hole in every cell, into a thick solid with one hole. It treats the hole as a charge in a layered dielectric (after Komsa and Pasquarello, Phys. Rev. Lett. 110, 095505, 2013), whose permittivity is the slab's own answer to a field in r²SCAN. With a hole the bands' fillings are held, with few or no empty bands, so VASP's warnings of too few bands and of their order are expected. The energy is minimised until a step gains under 3 meV, or for at most 16 steps (twice, if those still gain over 30), in PBEsol from the ground state's orbitals, and then in each other functional from the last one's. That aims at the state which grows out of the ground state, though where the hole pulls an empty level down, electrons can drift into it. Charges are Bader's, from critic2, and count the hole's own. They're only a rough guide to a shift, since a hole makes its atom's basin swell, and the border between two atoms of one element moves easily. So a species' gain of Bader electrons overstates what the hole draws from the slab, most of all where its atom is bonded to the surface. A bond here is a distance within about 0.4 Å of the sum of two covalent radii.", "scale": "The calculation gives only differences, so each functional is made to match one measured line of each element, which no shift depends on: Se 3d5/2 at 53.1 eV from the Fermi level in 2H-NbSe₂ (as given by Merentsov et al., 2023), with HSE06 made to match r²SCAN on H2Se gas instead; Hf 4f7/2 at 14.2 eV from the Fermi level in hafnium (as given by the X-Ray Data Booklet), with HSE06 made to match r²SCAN on HfCl4 gas instead; O 1s at 539.9 eV in H2O gas (as given by Ozaki et al., 2016). ", "known_errors": "Our lab check was on OH, water and small molecules on oxides, half of them on TiO₂. r²SCAN missed 14 measured shifts between two lines of one element in one sample by 0.30 eV on average, or 11% of their mean size (HSE06 by 0.31 eV and PBEsol by 0.29 eV), and by 1.1 at most, and had the right sign in 14 of the 14 of 0.2 eV or more. It missed 4 distances between lines of unlike elements by 0.34 eV on average, or 0.16% (HSE06 by 0.26 eV and PBEsol by 0.53 eV), and by 0.5 at most. That met our own marks. It had no case like this one, with such a species on this sort of substrate, so these values' errors may be larger. A transition metal's own line in a compound is less sure: r²SCAN missed 6 measured shifts of Ti, Cr, Fe and Co between gases by 0.45 eV on average, or 18% (HSE06 by 0.30 eV). The scale of Se and Hf is set in a metallic crystal, and carries over to other materials less well. On such scales r²SCAN's binding energies of gases were off from measurements by -0.1 to +0.1 eV for Sn, -1.2 to -0.3 eV for Ti, -1.1 to -0.3 eV for Cr, +0.3 to +0.4 eV for Fe and +0.2 to +0.9 eV for Co (at most 0.3%), and no other element was tested. A distance between such a line and another element's has that error too, and shifts between like compounds should be surer. On the molecules by which we chose the PAW files, r²SCAN's shifts differed on average from those of all-electron PySCF, whose whole core relaxes, by 0.03 eV for Se (2%; 2 molecules; 0.03 eV in the final-state part alone), 0.04 eV for Hf (2%; 3 molecules; 0.25 eV in the final-state part alone) and 0.03 eV for O (2%; 8 molecules; 0.05 eV in the final-state part alone). In tests on a few insulators and semiconductors, a line moved by 0.03 eV on average and 0.16 at most with the holes twice as far apart, at the same coverage (21 holes, in PBEsol); by 0.03 eV on average and 0.10 at most with a thicker slab (9 holes, in PBEsol); by 0.01 eV on average and 0.08 at most with a finer k-mesh (15 holes, in PBEsol); by 0.03 eV on average and 0.13 at most with a cutoff of 600 eV and exact projectors (9 holes, in r²SCAN). Between our thin slabs of one compound, the distance of the substrate's own lines from each other varies by up to about 0.4 eV (0.7 in SrTiO₃). No shift of a surface species from a free molecule was checked against measurements, and such a one also has the error of the face's vacuum level. The lines are for this coverage, and include the field of the species in the other cells. In three PBEsol tests outside metals, a quarter of the coverage moved a line by 0.14 to 0.37 eV, or 14 to 27% of the species' change to the vacuum level. A line also depends on its structure: bonds 0.02 Å shorter moved one molecule's Hf 4f by 0.22 eV.", "substrate": {"about": "Its own lines are of a hole on one atom near the clean slab's middle, which is only 5 Å under its outermost atoms, moved by their initial-state shifts to the mean of that element's atoms there.", "binding_energy_eV": {"Hf 4f7/2": {"r²SCAN": 21.33, "HSE06": 21.31, "PBEsol": 20.97}, "O 1s": {"r²SCAN": 535.2, "HSE06": 535.2, "PBEsol": 535.35}}, "standard_deviation_of_those_atoms'_levels_in_r²SCAN_eV": {"Hf": 0.05, "O": 0.21}, "electronic_permittivity_in_the_slab's_middle_in_r²SCAN": 4.5, "change_of_the_vacuum_level_from_the_clean_face's_in_r²SCAN_eV": -0.19}, "lines": [{"line": "Se 3d5/2", "atom": "Se1", "which_is": "Se in H2Se, bonded to 2 H, and to Hf of the surface", "atoms_like_it_with_itself": 1, "bond_lengths_ang": {"H": [1.47, 1.47], "surface Hf": [3.03]}, "height_over_the_clean_face's_outermost_heavy_atom_ang": 1.1, "binding_energy_eV": {"r²SCAN": 61.57, "HSE06": 61.62, "PBEsol": 61.22}, "shifts": [{"from": "free H2Se's Se bonded to 2 H", "eV": {"r²SCAN": -0.9, "HSE06": -0.85, "PBEsol": -0.99}, "initial-state_part_in_r²SCAN_eV": 0.73, "final-state_part_in_r²SCAN_eV": -1.63}], "in_r²SCAN": {"bader_charge_without_and_with_the_hole_e": [0.18, 0.29], "species'_gain_of_bader_electrons_with_the_hole": 0.2, "correction_for_the_hole's_images_already_included_eV": 2.65}}, {"line": "Hf 4f7/2", "atom": "Hf2", "which_is": "surface Hf bonded to 6 O, and to Se of the species", "atoms_like_it_with_itself": 1, "bond_lengths_ang": {"O": [2.03, 2.11, 2.13, 2.13, 2.17, 2.24], "species Se": [3.03]}, "height_over_the_clean_face's_outermost_heavy_atom_ang": -1.8, "binding_energy_eV": {"r²SCAN": 21.46, "HSE06": 21.45, "PBEsol": 21.09}, "shifts": [{"from": "the substrate's own line", "eV": {"r²SCAN": 0.13, "HSE06": 0.14, "PBEsol": 0.12}, "initial-state_part_in_r²SCAN_eV": 0.12, "final-state_part_in_r²SCAN_eV": 0.01}], "in_r²SCAN": {"bader_charge_without_and_with_the_hole_e": [2.61, 2.72], "correction_for_the_hole's_images_already_included_eV": 2.29}}], "agreement_of_the_functionals": {"shifts_whose_sign_they_agree_on": 2, "shifts_whose_sign_they_disagree_on": 0, "their_mean_span": "0.08 eV, or 15% of the shifts' mean size"}, "clean_face's_top_atoms'_binding_energies_in_r²SCAN_eV": ["Hf bonded to 7 O, 1.9 Å deep: 21.28", "Hf bonded to 7 O, 2.2 Å deep: 21.59", "Hf bonded to 6 O, 1.9 Å deep: 21.52"], "structure": {"about": "In Å, with z along the outward normal. The atoms with lines are numbered, and the rest of the species and the slab's nearest atoms follow.", "cell_ang": [[11.87, 0.0, 0.0], [-4.945, 11.033, 0.0], [0.0, 0.0, 23.0]], "atoms": ["Se1 0.00 0.00 0.00", "Hf2 -0.65 0.14 -2.95", "H -1.02 0.95 0.48", "H 0.96 1.10 -0.16", "O -0.59 -0.09 -4.97", "O 1.38 0.71 -2.90", "O 0.46 -1.68 -3.07", "O -1.90 -1.46 -2.28", "O -1.08 2.20 -2.45", "H -2.63 1.93 -0.59", "O -2.71 0.58 -3.73", "O 1.54 3.30 -1.74", "O 2.19 -1.63 -1.10", "O -3.44 1.96 -1.11", "Hf 2.46 -1.14 -3.06", "H 2.06 4.05 -1.34", "Hf -2.36 0.71 -5.84", "Hf -3.67 -1.40 -3.34", "Hf -0.80 -3.29 -2.81", "Hf -3.15 2.54 -3.05", "H 3.00 -1.69 -0.58"]}, "run_times": ["the ground state of a slab in VASP, in PBEsol and then r²SCAN and then HSE06, with its answer to a field (129 atoms): 4,435 s on 16 vCPUs (AMD EPYC).", "a core hole of a slab in VASP, in PBEsol and then r²SCAN and then HSE06, 2 runs (129 atoms): 2,224 to 2,303 s each on 16 vCPUs (AMD EPYC)."]}